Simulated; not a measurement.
{"material": "amorphous C₅₂Si₂₅H₂₃ at 2.574 g/cm³", "family": "covalent amorphous films", "design": {"base": "C", "second": "Si", "second_percent": 25, "third": "H", "third_percent": 23, "fourth": null, "fourth_percent": 0, "packing": 102}, "nominal_atomic_percent": {"C": 52.0, "H": 23.0, "Si": 25.0}, "method": "One cell of this glass, which learned potentials quenched from the melt and DFT then relaxed. One cell's values scatter about the glass's. Springs hindered gas molecules from forming while it was hot, and where there is Si they also hinder any O from bonding to C or H. The density is an input. So fast a quench leaves far more dangling bonds than a real film has, and the composition may really crystallise or unmix. VASP then calculated the cells in r²SCAN+rVV10 at one k-point, without spin. A cell counts as relaxed if no force is over 0.15 eV/Å. A learned potential proposes how the ions follow a strain or a field, and directions in which it slides are pinned. That can leave one cell's modulus a fifth too high. The moduli are Voigt's averages, an upper bound. Neighbours are counted within 0.4 Å of the sum of their covalent radii but not across four-membered rings, and their means are over the atoms other than hydrogen. The mean bond length averages each kind of bond's median, and leaves out bonds to hydrogen. The formation energy is from the elements' crystals and molecules, whose runs had their own cutoff and k-meshes, with no correction. The electrons' responses are plain r²SCAN's. The spectrum is of independent electrons on a finer mesh, with the empty bands raised by HSE06's shift. The index is at 633 nm, from ε∞ in a finite field, with that spectrum's dispersion. A defect's absorption can pull a cell's index below √ε∞.", "check_against_measurements": {"summary": "Against measurements on deposited films, at their measured densities, this method's mean error, and its root-mean-square error in a change, were: Young's modulus 15% high and 31% (9 cases, and 4 with no value); index 31% high and 76% (10 cases, and 7 with no value); dielectric constant κ 4% low and 23% (13 cases, and 1 with no value). Over amorphous materials of all sorts, they were 1% high and 2% for 50 bond lengths, and 1% high and 13% for 53 coordination numbers. The index did no better than predicting no change. No formation energy or thermal conductivity was compared.", "properties": {"Young's modulus": {"bar": "missed, with an error in a change of 31%, against a bar of 22% and 143% for predicting no change", "least_change_taken_as_resolved": "37%"}, "dielectric constant κ": {"bar": "missed, with an error in a change of 23%, against a bar of 15% and 40% for predicting no change", "least_change_taken_as_resolved": "27%"}, "mean bond length": {"bar": "missed, with an error in a change of 2.7% among films, against a bar of 2% and 22% for predicting no change", "least_change_taken_as_resolved": "4%"}, "mean coordination number": {"bar": "missed, with an error in a change of 13% (15% among films), against a bar of 10% and 69% for predicting no change", "least_change_taken_as_resolved": "17%"}}, "failed": {"refractive index": "an error in a change of 76%, against a bar of 3.5% and 18% for predicting no change"}}, "atoms_in_the_cell": {"C": 63, "H": 28, "Si": 30}, "density_g_per_cm3": 2.574, "youngs_modulus_gpa": 234.74, "mean_coordination": 3.828, "mean_bond_length_angstrom": 1.795, "formation_energy_ev_per_atom": 0.264, "pressure_gpa": 5.475, "bulk_modulus_gpa": 148.91, "shear_modulus_gpa": 94.862, "hse06_gap_between_levels_at_gamma_ev": 0.531, "failures": ["It gave no response to a field. Its gap in r²SCAN is under 0.25 eV, which is too narrow for a finite field."], "structure_from_the_learned_potential": {"cubic_cell_side_angstrom": 10.164, "positions_angstrom": {"C": [[0.803, 6.209, 5.491], [0.841, 2.339, 0.151], [2.223, 8.131, 0.535], [6.726, 9.129, 2.102], [5.532, 6.826, 5.52], [8.766, 0.65, 9.719], [8.865, 3.724, 10.163], [6.566, 4.672, 6.348], [8.584, 1.95, 2.328], [8.726, 3.24, 8.878], [0.625, 3.914, 6.428], [4.228, 4.245, 3.491], [7.595, 4.091, 0.614], [2.49, 7.114, 7.712], [5.391, 3.52, 0.777], [7.963, 5.683, 8.097], [0.988, 6.54, 3.13], [7.39, 1.466, 4.943], [1.103, 4.872, 5.371], [2.166, 9.901, 5.568], [5.551, 9.796, 7.367], [7.604, 6.26, 9.522], [9.585, 6.427, 2.978], [1.287, 7.215, 4.524], [0.859, 3.092, 3.567], [3.006, 3.447, 3.964], [7.11, 2.028, 1.979], [6.77, 5.906, 5.603], [1.73, 4.358, 4.087], [6.088, 0.798, 4.507], [1.509, 2.55, 9.067], [10.009, 6.592, 6.56], [4.161, 0.457, 1.909], [6.85, 5.207, 0.165], [7.531, 0.107, 9.559], [5.986, 8.105, 4.833], [3.491, 3.938, 7.459], [7.176, 4.549, 7.568], [3.599, 2.427, 7.207], [0.255, 2.543, 5.965], [2.207, 2.547, 2.99], [6.74, 3.106, 1.22], [4.034, 5.484, 0.403], [0.195, 2.266, 4.618], [0.07, 3.581, 0.632], [3.411, 8.918, 5.631], [4.956, 7.094, 6.9], [8.907, 5.055, 3.041], [10.032, 8.309, 9.172], [4.723, 9.142, 9.928], [1.888, 5.404, 3.028], [6.985, 2.131, 7.528], [2.309, 10.046, 8.418], [5.459, 4.97, 0.403], [9.177, 9.499, 4.118], [6.645, 7.436, 9.415], [4.114, 7.458, 2.669], [7.542, 3.301, 8.089], [9.979, 1.396, 6.88], [1.081, 1.003, 0.886], [3.627, 7.907, 6.988], [9.393, 7.429, 1.805], [1.806, 9.306, 3.004]], "H": [[4.833, 6.155, 7.438], [5.659, 7.005, 9.592], [4.56, 2.134, 6.802], [2.392, 6.154, 7.2], [3.646, 4.518, 6.548], [4.766, 6.334, 4.915], [7.884, 5.148, 2.69], [5.231, 3.038, 9.951], [6.082, 3.843, 5.852], [7.059, 8.237, 5.006], [2.324, 3.071, 2.022], [6.252, 2.373, 6.771], [5.048, 3.601, 3.183], [8.497, 9.142, 4.891], [7.062, 5.681, 4.578], [6.621, 6.497, 2.734], [4.606, 4.747, 4.381], [3.485, 4.556, 0.188], [9.167, 8.852, 8.787], [2.443, 0.642, 5.031], [9.19, 6.932, 3.863], [8.077, 9.73, 6.844], [4.236, 4.263, 8.188], [4.543, 3.224, 1.384], [8.827, 4.811, 4.109], [7.328, 2.565, 4.955], [2.879, 2.133, 6.439], [3.229, 2.922, 4.884]], "Si": [[6.384, 8.109, 7.664], [6.532, 8.969, 0.261], [6.237, 0.847, 8.553], [1.287, 9.485, 9.849], [9.835, 1.819, 8.67], [1.109, 10.07, 6.995], [8.082, 6.863, 6.651], [9.72, 5.115, 7.688], [9.311, 6.886, 0.043], [0.781, 9.063, 4.471], [0.785, 5.22, 9.955], [2.364, 0.805, 2.333], [3.997, 9.214, 8.229], [9.686, 3.513, 2.384], [0.718, 7.872, 7.565], [3.584, 5.645, 2.351], [8.594, 8.995, 2.367], [3.798, 8.759, 1.309], [5.914, 0.663, 2.699], [2.956, 8.067, 4.017], [8.148, 0.997, 6.566], [9.444, 0.624, 1.26], [5.91, 7.75, 3.036], [2.694, 6.64, 9.654], [5.229, 9.694, 5.509], [1.093, 7.95, 1.942], [2.98, 1.54, 8.738], [8.952, 1.199, 3.993], [4.564, 0.845, 0.089], [1.707, 4.016, 8.017]]}}, "structure_relaxed_by_dft": {"cubic_cell_side_angstrom": 10.164, "positions_angstrom": {"C": [[0.797, 6.219, 5.477], [0.806, 2.292, 10.092], [2.227, 8.118, 0.525], [6.71, 9.116, 2.135], [5.52, 6.822, 5.523], [8.665, 0.656, 9.773], [8.831, 3.74, 0.012], [6.615, 4.677, 6.277], [8.594, 1.953, 2.364], [8.643, 3.278, 8.902], [0.631, 3.946, 6.467], [4.245, 4.22, 3.489], [7.555, 4.091, 0.632], [2.48, 7.124, 7.696], [5.369, 3.471, 0.759], [7.982, 5.688, 8.071], [0.972, 6.535, 3.138], [7.361, 1.497, 4.994], [1.101, 4.888, 5.369], [2.132, 9.922, 5.551], [5.537, 9.78, 7.383], [7.608, 6.229, 9.5], [9.573, 6.404, 3.001], [1.273, 7.228, 4.498], [0.868, 3.087, 3.597], [3.014, 3.427, 3.969], [7.114, 2.019, 2.003], [6.807, 5.94, 5.561], [1.723, 4.327, 4.097], [6.057, 0.84, 4.527], [1.932, 2.816, 9.295], [10.018, 6.623, 6.567], [4.154, 0.436, 1.902], [6.826, 5.179, 0.133], [7.475, 0.057, 9.613], [5.966, 8.117, 4.855], [3.608, 3.921, 7.293], [7.176, 4.569, 7.521], [3.666, 2.391, 7.118], [0.244, 2.577, 6.012], [2.201, 2.531, 2.992], [6.726, 3.096, 1.256], [4.032, 5.467, 0.348], [0.212, 2.266, 4.668], [0.052, 3.581, 0.574], [3.39, 8.946, 5.62], [4.948, 7.089, 6.904], [8.908, 5.024, 3.029], [10.03, 8.33, 9.192], [4.71, 9.059, 9.942], [1.887, 5.399, 3.034], [6.919, 2.146, 7.58], [2.321, 10.145, 8.448], [5.418, 4.931, 0.348], [9.156, 9.504, 4.131], [6.66, 7.403, 9.411], [4.115, 7.432, 2.674], [7.471, 3.322, 8.1], [9.989, 1.445, 6.969], [1.06, 0.954, 0.831], [3.614, 7.922, 6.977], [9.365, 7.413, 1.823], [1.79, 9.305, 2.967]], "H": [[4.794, 6.153, 7.442], [5.66, 6.99, 9.565], [4.545, 2.029, 6.584], [2.328, 6.17, 7.169], [3.718, 4.469, 6.352], [4.761, 6.316, 4.91], [7.873, 5.115, 2.694], [5.245, 2.962, 9.944], [6.068, 3.864, 5.807], [7.038, 8.265, 5.026], [2.287, 3.044, 2.009], [6.16, 2.358, 6.838], [5.06, 3.572, 3.164], [8.502, 9.14, 4.929], [7.086, 5.757, 4.522], [6.642, 6.496, 2.755], [4.65, 4.72, 4.373], [3.436, 4.546, 0.169], [9.176, 8.895, 8.814], [2.412, 0.67, 5.015], [9.159, 6.897, 3.891], [8.072, 9.761, 6.93], [4.364, 4.276, 7.998], [4.512, 3.197, 1.367], [8.843, 4.735, 4.093], [7.326, 2.61, 5.0], [2.836, 2.079, 6.468], [3.248, 2.882, 4.879]], "Si": [[6.378, 8.109, 7.675], [6.51, 8.905, 0.302], [6.231, 0.796, 8.571], [1.315, 9.494, 9.862], [9.704, 1.807, 8.784], [1.134, 10.137, 7.025], [8.099, 6.896, 6.637], [9.783, 5.128, 7.716], [9.323, 6.878, 0.057], [0.766, 9.076, 4.453], [0.794, 5.188, 9.912], [2.334, 0.806, 2.289], [3.964, 9.208, 8.244], [9.725, 3.496, 2.359], [0.712, 7.921, 7.573], [3.565, 5.625, 2.364], [8.575, 8.979, 2.388], [3.779, 8.735, 1.335], [5.92, 0.647, 2.716], [2.942, 8.072, 4.005], [8.153, 1.027, 6.611], [9.433, 0.622, 1.286], [5.896, 7.741, 3.063], [2.7, 6.635, 9.622], [5.208, 9.711, 5.526], [1.079, 7.931, 1.929], [3.111, 1.616, 8.748], [8.94, 1.208, 4.045], [4.59, 0.766, 0.094], [1.863, 3.979, 7.967]]}}, "run_times": ["melt and quenches on learned NEPs in LAMMPS, and an anneal on PET-MAD-S 1.6, 6 runs (121 to 123 atoms): 3,813 to 4,821 s each on 4 vCPUs (AMD EPYC, Intel Xeon).", "r²SCAN+rVV10 relaxation in VASP, 6 runs (121 to 123 atoms): 493 to 1,069 s each on 16 vCPUs (AMD EPYC).", "r²SCAN response to a field in VASP, with no result, 2 runs: 46 to 69 s each on 16 vCPUs (AMD EPYC, Intel Xeon).", "r²SCAN+rVV10 elastic constants in VASP, 6 runs (121 to 123 atoms): 758 to 1,373 s each on 16 vCPUs (AMD EPYC, Intel Xeon).", "HSE06 levels in VASP, 4 runs (121 to 122 atoms): 67 to 353 s each on 16 vCPUs (AMD EPYC, Intel Xeon).", "r²SCAN optical spectrum in VASP, 4 runs (121 to 122 atoms): 256 to 376 s each on 16 vCPUs (AMD EPYC, Intel Xeon).", "r²SCAN response to a field in VASP, 2 runs (121 to 122 atoms): 1,102 to 1,440 s each on 16 vCPUs (AMD EPYC).", "r²SCAN+rVV10 force constants in VASP, with no result: 509 s on 16 vCPUs (AMD EPYC).", "r²SCAN+rVV10 force constants in VASP (122 atoms): 579 s on 16 vCPUs (Intel Xeon)."]}